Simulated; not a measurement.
{"formula": "Ba8Rh2Ir", "space_group": "C2/m", "property": "electric field gradients and quadrupole couplings", "method": {"name": "r²SCAN+rVV10", "program": "dft", "known_error": "These runs use the DFT code's usual PAW data, as the ground state did."}, "notes": ["The gradients are for atoms at rest. Vzz is the tensor's principal value of largest size. A coupling is the size of eQVzz/h, for the isotope's tabulated quadrupole moment Q (Stone, IAEA, INDC(NDS)-0833, 2021). A site's number counts its element's sites in the structure's order.", "Spin–orbit coupling is left out, which can move the gradients at and beside Ir. In our tests it moved some heavy elements' by next to nothing, and Bi's in Bi₂Se₃ by over half.", "The gradients are those of the magnetic state, whose order, uneven filling of the orbitals or slight distortion can give a site a gradient or an asymmetry that the structure's symmetry forbids. Where it makes a site's atoms differ, the largest is given. An NQR line leaves out the hyperfine field of that order, which would split it."], "caution": "Some of these results are doubtful; see the notes after them.", "values": {"sites": {"Ba1": {"Vzz_1e21_V_per_m2": -3.98, "asymmetry": 0.78, "isotope": "137Ba", "quadrupole_coupling_size_MHz": 22.7, "highest_NQR_line_MHz": 12.5}, "Ba2": {"Vzz_1e21_V_per_m2": -3.13, "asymmetry": 0.81, "isotope": "137Ba", "quadrupole_coupling_size_MHz": 17.8, "highest_NQR_line_MHz": 9.85}, "Ba3": {"Vzz_1e21_V_per_m2": -4.19, "asymmetry": 0.32, "isotope": "137Ba", "quadrupole_coupling_size_MHz": 23.9, "highest_NQR_line_MHz": 12.2}, "Rh": {"Vzz_1e21_V_per_m2": -5.18, "asymmetry": 0.67}, "Ir": {"Vzz_1e21_V_per_m2": -13.1, "asymmetry": 0.26, "Vzz_axis": "along b", "isotope": "191Ir", "quadrupole_coupling_size_MHz": 259, "highest_NQR_line_MHz": 131}}}, "structure": {"cell": {"a": 13.333, "b": 9.664, "c": 7.584, "beta": 99.77}, "sites": [["Ba", "4i", 0.1642, 0, 0.3104], ["Ba", "4i", 0.4216, 0, 0.7454], ["Ba", "8j", 0.1306, 0.2028, 0.8275], ["Rh", "4i", 0.3161, 0, 1.0253], ["Ir", "2a", 0, 0, 0]], "relaxed_in": "r²SCAN+rVV10", "starting_structure": "a calculated one from the Alexandria database"}, "ground_state": {"method": "r²SCAN+rVV10", "program": "dft", "energy_above_hull_meV_per_atom": 54, "magnetic_order": "ferromagnetic", "kind_of_order_is_decided_in_this_method": false}, "notes_on_the_results": {"notes": ["The gradient at Ir is less sure than the known error says.", "At Ba1, Ba2, Ba3 and Rh, a coarser mesh of k-points may change the gradient by up to a quarter, or by 0.04 × 10²¹ V/m² where it is small.", "Where the asymmetry is near 1, Vzz's sign and axis say little.", "The remaining notes are on the crystal's structure and ground state.", "The crystal's relaxation moved far from the starting structure.", "The magnetic order is undecided, since no order with opposed spins was tried. DFT often gives a metal weak moments that the real one lacks, so this one's may not be real."]}, "run_times": {"this_property": ["r²SCAN+rVV10 single point with electric field gradients (11 atoms, 448 k-points, spin-polarised): 5.2 min on 16 vCPUs (Intel Xeon).", "r²SCAN+rVV10 single point with electric field gradients on a coarser k-mesh as a check (11 atoms, 192 k-points, spin-polarised): 3.0 min on 16 vCPUs (Intel Xeon).", "Together these used 2.2 vCPU-hours."]}}